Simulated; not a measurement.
{"formula": "Pt", "space_group": "Fm-3m", "property": "the elastic constants, and the bulk, shear and Young's moduli", "method": {"name": "small strains, starting from the crystal as relaxed in RPBE", "program": "our DFT code", "run_in": "RPBE", "as_run": ["Our DFT code strained the relaxed crystal, in RPBE."], "in_general": "The cell is strained slightly along each independent direction, its atoms are relaxed, and the elastic constants are read from the stresses, in the ground state's own method and magnetic order. The moduli are Hill's means for a dense polycrystal at 0 K. They say how a perfect crystal gives at first, and nothing of when it yields or breaks. Our DFT code, VASP or ABINIT gives the forces and stresses, and our own scripts fit the constants to them. Outside our DFT code they also relax the atoms, and they correct VASP's stress for its cutoff."}, "notes": ["Our DFT code strained the relaxed crystal, in RPBE."], "structure": {"cell": {"a": 3.993}, "sites": [["Pt", "4a", 0, 0, 0]], "relaxed_in": "RPBE", "starting_structure": "a measured one from the Crystallography Open Database"}, "values": {"bulk_modulus_in_GPa": 230, "shear_modulus_in_GPa": 47, "Young's_modulus_in_GPa": 132}, "notes_on_the_results": {"notes": ["Elastic constants in GPa (atoms relaxed under strains of about 2%): C₁₁ = 284, C₁₂ = 204, C₄₄ = 52.4.", "A polycrystal, by Hill's mean: bulk modulus 230 GPa, shear modulus 47.1 GPa, Young's modulus 132 GPa, Poisson's ratio 0.40."]}, "run_times": {"this_calculation": ["Our DFT code, RPBE relaxation in a fixed cell for the elastic constants, 2 runs (1 atom, 29×29×29 k-mesh, 1 step): 6 to 8 s each on 4 vCPUs (AMD EPYC)."]}}